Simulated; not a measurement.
{"formula": "ZnSc2S4", "space_group": "Fd-3m", "property": "relaxed structure and ground state", "method": {"name": "revPBE", "program": "dft", "in_general": "The crystal is relaxed with density functional theory in a plane-wave PAW code, using revPBE, a GGA functional, with spin. DFT starts from a learned potential's guess (PET-MAD or PET-OMat) where that lies near the starting structure, and from the starting structure too where the guess goes far. A few collinear magnetic orders are tried wherever a moment survives, and the relaxation keeps the starting symmetry unless such an order lowers it. All this is at 0 K, for perfectly ordered crystals, without zero-point energy, spin–orbit coupling, a Hubbard U or long-range dispersion forces."}, "structure": {"origin_choice": 2, "cell": {"a": 10.626}, "sites": [["Zn", "8a", 0.125, 0.125, 0.125], ["Sc", "16d", 0.5, 0.5, 0.5], ["S", "32e", 0.2553, 0.2553, 0.2553]], "relaxed_in": "revPBE", "starting_structure": "a calculated one from the Materials Project", "before_relaxation": {"space_group": "Fd-3m", "origin_choice": 2, "cell": {"a": 10.5}, "sites": [["Zn", "8a", 0.125, 0.125, 0.125], ["Sc", "16d", 0.5, 0.5, 0.5], ["S", "32e", 0.2544, 0.2544, 0.2544]]}}, "values": {"volume_Å3_per_atom": 21.42, "density_g_per_cm3": 3.14, "formation_energy_eV_per_atom": -1.549, "band_gap_eV": 0.68, "least_direct_gap_eV": 0.68, "magnetic_order": "none"}, "notes_on_the_results": {"notes": ["Relaxed ZnSc₂S₄: space group Fd-3m, 14 atoms in the primitive cell, 21.42 Å³ per atom, 3.14 g/cm³", "Neighbours: Zn has 4 S at 2.40 Å [ZnS₄ tetrahedron]. Sc has 6 S at 2.60 Å [ScS₆ octahedron]. S has 1 Zn at 2.40 Å and 3 Sc at 2.60 Å. The shortest Sc–Sc distance is 3.76 Å.", "Formation energy: −1.549 eV per atom, from hcp Zn (space group P6_3/mmc), hcp Sc (space group P6_3/mmc, ferromagnetic in revPBE, unlike the real metal) and orthorhombic S₈ (space group Fddd).", "Magnetism: no moments survive from a start with parallel spins.", "Band gap (revPBE): 0.68 eV, direct, at Γ."]}, "run_times": {"this_calculation": ["revPBE single point, 3 runs (14 atoms): from 4 s (3×3×3 k-mesh, spin-polarised) to 5 s (5×5×5 k-mesh) on 4 vCPUs (AMD EPYC), summing to 13 s.", "revPBE relaxation (14 atoms, 4×4×4 k-mesh, 5 steps): 6 s on 4 vCPUs (AMD EPYC).", "revPBE single point with band energies, 2 runs (14 atoms, 4×4×4 k-mesh): 4 s (bands at 2 k-points) and 6 s (bands at 32 k-points) on 4 vCPUs (AMD EPYC).", "Together these used 1.9 vCPU-minutes."]}}